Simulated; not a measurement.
{"step": "Hf(NH2)(HF)F2* → Hf(NH2)F2* + HF*", "face": "HfN(100)", "about": "Part of a network of reactions for the thermal atomic layer deposition of HfN on itself. The slab was cut from the crystal at rev-vdW-DF2's lattice (a = 4.529 Å), and is 6.9 Å thick, with its lowest 50% of atoms held and Hf and N outermost. In rev-vdW-DF2 it had the lowest surface energy of 6 endings with the film's own formula, of 6 low-index faces that aren't polar, each in its smallest cell. In rev-vdW-DF2's tests of this slab with Cl, CO and an adatom, a finer k-mesh than the energies' moved an energy of adsorption by up to 0.02 eV (1.1%), a wider cell (where the site was the same) by 0.01 eV (0.6%), and more held layers by 0.07 eV (3.0%), where the percentages are of those energies' mean size. Its low work function can bring the program's warning of density in the vacuum, but 7.5 Å more vacuum moved the energies of NH₃, NH₂ and Br by at most 0.001 eV (0.1% of their binding). Vibrations are taken on a rigid slab, so by the reduced mass the stretch of a bond to one of its N, other than H's, can be a quarter or more too low.", "method": "Plane-wave PAW DFT in our DFT code. rev-vdW-DF2 made the structures and vibrations, from starts that learned potentials proposed, and r²SCAN+rVV10, optB88-vdW and RPBE are single points on those structures. optB88-vdW is close kin to rev-vdW-DF2, so their agreement shows little, and RPBE has no dispersion, so it binds large fragments too weakly. A star marks what is adsorbed. Each fragment is alone in its cell on a clean face, where a film that grows is crowded and rough. Energies are electronic, with no zero-point energy unless they say so. The slab is Hf40N40, with its lowest 40 atoms held, in a cell of 1.03 nm² by 25 Å, with a dipole correction. Its k-mesh is 2×2 shifted for structures and 3×3 for energies, which are extrapolated from a Gaussian smearing of 0.2 eV. Each energy had a search for lower electronic states. rev-vdW-DF2's also tested for a magnet, and the other methods have spin only where it found one. Wavenumbers are with the slab held still, so by the reduced mass the stretch of a bond to one of its atoms is too low, by up to about half where that atom is much the lighter. Reactants and products are each at their lowest found, and apart, from runs that aren't among those timed here. Atoms count as bonded within 1.22 times the sum of their covalent radii plus 0.1 Å, and hollows of different stacking aren't told apart.", "search": "The learned potential PET-MAD began 18 scans and 40 guesses with the bonds half made, and refined the lowest, which it also tried at 24 other places. Another learned potential climbed from 32 copies of the lowest tops. DFT tried 3 of the lowest paths, and a lower one may exist. Moves between sites and conformers are taken to be faster than the step. One calculator jumped between all these structures, which is the likely cause of any warning on its trajectory's energy.", "known_errors": ["Against 15 barriers of small molecules on Ru, Rh, Ir and NiAl, derived from measurements (three are those of functionals that match molecular beams, one of them RPBE), the mean absolute error was 0.41 eV (46% of the mean size) in rev-vdW-DF2, 0.50 (55%) in r²SCAN+rVV10, 0.35 (39%) in optB88-vdW and 0.16 (18%) in RPBE. On average rev-vdW-DF2 put the 7 from the gas 0.56 eV (77%) too low, the 5 splittings on the surface 0.29 eV (31%) too low and the 3 recombinations 0.28 eV (22%) too high. In rev-vdW-DF2, 29 differences between them of over 0.2 eV (0.87 on average) were 58% off, and 86% had the right sign. So rev-vdW-DF2 missed our pass mark (0.2 eV and 25%, with differences under 50% off and 85% right in sign). RPBE met it. Trends between faces are barely tested. No measured case had a halogen, a precursor or a large ligand, or was on Mo or a silicide.", "In all 26 whole reactions that were checked against tabulated enthalpies (of metal halides, carbonyls and RuO₄), all four methods put the way from the gaseous precursor to the film too far uphill, by a mean 1.6 to 1.9 eV a molecule (47% to 57% of the mean size). Their spread doesn't show this error, and how it's shared among the steps is unknown.", "A random 162 steps were searched again on PET-MAD alone, about three times as hard and from another seed. In rev-vdW-DF2 its top was over 0.1 eV lower (about 14% of a typical barrier) in 24, and that much higher in 11. Only 10 of the lower ones were converged saddles that lead to the products, and those were at most 0.5 eV lower.", "As a test of the program alone, VASP made r²SCAN+rVV10 single points on the same structures for 1099 steps of smaller fragments without spin. Its barriers differed from our DFT code's by a mean 0.004 eV (0.6% of their mean size), and by at most 0.03."], "outcome": "The top is a saddle that was converged on DFT's forces, with a negative curvature along its mode. DFT relaxations from its two sides gave the structures before and after it. Those could stop at 0.05 eV/Å, so either may be a shelf and no true minimum.", "top_above_the_reactants_eV": {"rev-vdW-DF2": 0.01, "r²SCAN+rVV10": 0.06, "optB88-vdW": 0.01, "RPBE": -0.23, "range": "0.29 eV, of values near zero (0.05 eV without RPBE)"}, "rates": {"about": "By transition-state theory, at kT/h over the highest in free energy of the top and the two sides, with no tunnelling, diffusion or count of equivalent paths. Where two fragments meet, a constant is per site, and is to be multiplied by both coverages. The adsorbate's atoms vibrate harmonically on a rigid slab, with imaginary modes and those under 50 cm⁻¹ raised to that, which understates the entropy of what is loosely bound.", "°C": [200, 300, 400], "forward": {"rev-vdW-DF2_zero_point_change_to_the_top_eV": 0.0, "rev-vdW-DF2_prefactor_over_the_top_at_300_°C_per_s": "6.3e+12", "log10_rate_constant_per_s": {"rev-vdW-DF2": [12.7, 12.7, 12.7], "r²SCAN+rVV10": [12.1, 12.2, 12.3], "optB88-vdW": [12.7, 12.7, 12.7], "RPBE": [13.0, 13.1, 13.1], "range": [0.9, 0.9, 0.8], "range_without_RPBE": [0.6, 0.5, 0.4]}}}, "in_rev-vdW-DF2": {"apart": {"Hf(NH2)(HF)F2*": "Hf to 4 Hf and 1 N; F to 1 Hf (×2); N to 1 Hf", "Hf(NH2)F2*": "Hf to 4 Hf and 1 N; F to 1 Hf; N to 1 Hf"}, "along_the_path": {"before": {"eV_against_the_top_on_the_structures_mesh": -0.01, "parting_Hf1–F2_Å": 2.41, "bonded": "Hf to 4 Hf and 1 N; F to 1 Hf; N to 1 Hf"}, "top": {"eV_against_the_top_on_the_structures_mesh": 0.0, "parting_Hf1–F2_Å": 2.6, "bonded": "Hf to 4 Hf and 1 N; F to 1 Hf; N to 1 Hf"}, "after": {"eV_against_the_top_on_the_structures_mesh": -0.21, "parting_Hf1–F2_Å": 3.62, "bonded": "Hf to 4 Hf and 1 N; F to 1 Hf; N to 1 Hf"}}, "at_the_top": {"bonds_to_the_slab_Å": {"Hf1–N(s)": [2.13], "Hf1–Hf(s)": [3.13, 3.18, 3.21, 3.31], "F4–Hf(s)": [2.16], "N6–Hf(s)": [2.26]}, "own_bonds_Å": {"Hf1–F2": 2.6, "F2–H3": 0.99, "Hf1–F4": 2.1, "Hf1–F5": 2.06, "Hf1–N6": 2.18, "N6–H7": 1.03, "N6–H8": 1.03}, "bader_charge_e": -0.49, "bader_charges_e": {"Hf1": 1.74, "F2": -0.77, "H3": 0.71, "F4": -0.78, "F5": -0.76, "N6": -1.34, "H7": 0.35, "H8": 0.35}, "work_function_eV": {"clean": 2.87, "with_it": 3.97}, "d_band_centre_of_the_bonded_atoms_when_clean_eV": 1.44, "largest_move_of_a_slab_atom_Å": 0.15, "wavenumbers_cm-1": "47i 38 42 75 88 102 133 138 141 306 337 380 401 447 464 486 613 663 831 995 1467 2909 3323 3404", "structure_Å": "Hf1 0.00 0.00 2.16; F2 1.25 -0.64 4.35; H3 0.36 -0.27 4.58; F4 -0.78 -1.95 2.09; F5 -0.88 0.29 3.99; N6 1.13 1.87 2.24; H7 2.05 1.77 2.68; H8 0.61 2.58 2.77; Hf(s) -1.97 1.05 -0.04; Hf(s) 1.16 2.07 -0.01; Hf(s) 2.22 -1.06 -0.06; Hf(s) -0.92 -2.10 -0.06; N(s) 0.12 -0.02 0.02"}}, "notes": ["HF* has no energy, as it relaxed to F* + H*.", "In RPBE the top lies below the reactants or the products, so the barrier is only the rise to the higher of those."], "doubts": ["Some of these results are doubtful; see the notes after them."], "notes_on_the_results": {"doubts": ["No minimum was found for HF on this face, so the barrier leaves out the products. With HF as a gas they lie 0.33 eV above the reactants in rev-vdW-DF2, and 0.32 eV above this top, so freeing it takes at least that much more."]}, "run_times": ["a search for a fragment's poses with the learned potential PET-MAD (88 atoms): 614 s on 16 vCPUs (AMD EPYC).", "a search for a step's saddles with the learned potential PET-MAD (88 atoms): 1,277 s on 16 vCPUs (AMD EPYC).", "rev-vdW-DF2 search for a saddle and its ends in our DFT code, with the learned potential PET-MAD choosing the steps, 2 runs (88 atoms): 603 to 2,662 s each on 16 vCPUs (AMD EPYC, Intel Xeon).", "rev-vdW-DF2 relaxation of a slab in our DFT code (80 atoms): 41 s on 16 vCPUs (AMD EPYC).", "rev-vdW-DF2 single point on a slab in our DFT code, with a search for lower electronic states, 3 runs (80 to 88 atoms): 50 to 641 s each on 16 vCPUs (AMD EPYC, Intel Xeon).", "r²SCAN+rVV10 single point on a slab in our DFT code, with a search for lower electronic states, 2 runs (80 to 88 atoms): 185 to 276 s each on 16 vCPUs (AMD EPYC).", "optB88-vdW single point on a slab in our DFT code, with a search for lower electronic states, 2 runs (80 to 88 atoms): 68 to 124 s each on 16 vCPUs (AMD EPYC, Intel Xeon).", "RPBE single point on a slab in our DFT code, with a search for lower electronic states, 2 runs (80 to 88 atoms): 60 to 112 s each on 16 vCPUs (AMD EPYC, Intel Xeon).", "searches for saddles and their ends with a learned potential, and not DFT (88 atoms): 33 s on one shared H100.", "rev-vdW-DF2 force constants of an adsorbate by finite differences in our DFT code, 2 runs (88 atoms): 481 to 569 s each on 16 vCPUs (AMD EPYC, Intel Xeon)."]}